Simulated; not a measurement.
{"material": "amorphous In₈₅Sn₁₅ oxide", "family": "amorphous oxide semiconductors", "design": {"base": "In", "second": "Sn", "second_percent": 15, "third": null, "third_percent": 0, "fourth": null, "fourth_percent": 0}, "nominal_atomic_percent": {"In": 33.01, "O": 61.17, "Sn": 5.83}, "method": "One cell of this glass, which learned potentials quenched from the melt and DFT then relaxed. One cell's values scatter about the glass's. Springs kept the hot anions from pairing. So fast a quench leaves more disorder than a real glass has, and the composition may really crystallise or unmix. VASP then calculated the cells in r²SCAN+rVV10 at one k-point, without spin. A cell counts as relaxed if no force is over 0.15 eV/Å. A learned potential proposes how the ions follow a strain or a field, and directions in which it slides are pinned. That can leave one cell's modulus a fifth too high. The moduli are Voigt's averages, an upper bound. Neighbours are counted within 1.32 times the cation's usual distance to its three nearest anions, and their means are over the cations. The mean bond length averages each kind of bond's median. The formation energy is from the elements' crystals and molecules, whose runs had their own cutoff and k-meshes, with no correction. The electrons' responses are plain r²SCAN's. ε∞ is from our DFT code, by perturbation theory on a 3×3×3 mesh, with the cells as VASP had relaxed them. The ions' part of κ is VASP's, with Born charges from a finite field at one k-point. The spectrum is VASP's, of independent electrons on a 3×3×3 mesh, with the empty bands raised by HSE06's shift. Tauc's line is fitted where α is 30,000 to 200,000 per cm, and no gap is given where it ends well below the cells' lowest transitions. The index is at 633 nm, from our DFT code's ε∞, with that spectrum's dispersion.", "check_against_measurements": {"summary": "Against measurements on dense films and bulk glasses of oxides and oxynitrides, this method's mean error, and its root-mean-square error in a change, were: density 1% low and 5% (45 cases); Young's modulus 18% low and 21% (29 cases); index 1% high and 3% (34 cases); dielectric constant κ 3% low and 37% (76 cases); Tauc gap 13% low and 23% (31 cases, and 1 with no value). Over amorphous materials of all sorts, they were 1% high and 2% for 50 bond lengths, and 1% high and 13% for 53 coordination numbers. No formation energy or thermal conductivity was compared. Those cases had ε∞ from VASP's finite field at one k-point, so the index and κ with our DFT code's ε∞ haven't been compared with measurements.", "properties": {"density": {"bar": "met", "least_change_taken_as_resolved": "12%"}, "Young's modulus": {"bar": "missed, with an error in a change of 21% (23% among films), against a bar of 11% and 64% for predicting no change", "least_change_taken_as_resolved": "26%"}, "refractive index": {"bar": "missed, with an error in a change of 4.1% among films, against a bar of 3.5% and 19% for predicting no change", "least_change_taken_as_resolved": "7%"}, "dielectric constant κ": {"bar": "missed, with an error in a change of 37% (45% among films), against a bar of 15% and 90% for predicting no change", "least_change_taken_as_resolved": "57%"}, "mean bond length": {"bar": "missed, with an error in a change of 2.7% among films, against a bar of 2% and 22% for predicting no change", "least_change_taken_as_resolved": "4%"}, "mean coordination number": {"bar": "missed, with an error in a change of 13% (15% among films), against a bar of 10% and 69% for predicting no change", "least_change_taken_as_resolved": "17%"}}}, "atoms_in_the_cell": {"In": 34, "O": 63, "Sn": 6}, "density_g_per_cm3": 7.062, "youngs_modulus_gpa": 117.749, "mean_coordination": 5.825, "mean_bond_length_angstrom": 2.157, "formation_energy_ev_per_atom": -1.786, "static_dielectric_constant": 18.026, "refractive_index": 2.241, "bulk_modulus_gpa": 131.314, "shear_modulus_gpa": 43.593, "electronic_dielectric_constant": 4.646, "hse06_gap_between_levels_at_gamma_ev": 1.995, "failures": [], "structure_from_the_learned_potential": {"cubic_cell_side_angstrom": 10.992, "positions_angstrom": {"In": [[0.418, 1.096, 9.068], [6.675, 3.68, 2.683], [5.456, 7.033, 4.897], [0.536, 8.513, 3.302], [5.393, 6.622, 1.786], [6.272, 0.892, 5.089], [0.744, 3.044, 5.573], [1.803, 3.879, 9.926], [7.347, 6.531, 7.908], [8.991, 9.269, 0.824], [3.439, 0.748, 10.636], [5.995, 0.595, 1.665], [10.204, 6.605, 5.814], [2.19, 6.796, 1.197], [9.951, 9.37, 8.202], [5.025, 9.469, 7.605], [0.928, 0.826, 1.537], [7.068, 1.221, 8.657], [5.809, 9.053, 10.663], [8.426, 6.826, 3.048], [2.038, 9.201, 9.292], [4.261, 6.398, 9.4], [4.808, 4.395, 7.002], [3.272, 3.744, 1.543], [2.002, 6.585, 7.139], [3.381, 1.85, 4.117], [10.703, 4.636, 2.226], [8.044, 5.58, 0.294], [5.629, 3.519, 10.137], [2.366, 5.471, 4.19], [8.094, 4.138, 5.552], [9.317, 1.222, 6.7], [9.555, 3.851, 8.571], [9.059, 2.235, 0.595]], "O": [[6.148, 10.452, 9.107], [9.837, 0.189, 1.318], [9.635, 8.429, 2.548], [6.556, 5.812, 3.419], [6.049, 8.754, 5.899], [9.751, 2.22, 4.883], [2.08, 8.775, 1.95], [7.361, 7.401, 1.135], [1.601, 7.362, 10.263], [7.425, 0.189, 6.693], [3.584, 5.694, 2.439], [2.639, 9.49, 4.682], [2.307, 2.112, 8.824], [10.563, 2.696, 10.185], [3.68, 6.163, 5.619], [2.211, 2.23, 0.52], [9.482, 5.235, 4.073], [10.083, 6.177, 0.728], [0.934, 10.254, 7.782], [8.63, 4.133, 1.671], [0.568, 8.156, 5.375], [5.187, 2.425, 8.242], [0.904, 6.393, 3.002], [7.936, 10.732, 4.141], [9.392, 0.38, 8.741], [5.906, 5.116, 8.785], [6.755, 2.885, 4.664], [4.308, 7.467, 0.201], [8.735, 5.796, 9.391], [4.658, 0.22, 6.31], [3.122, 5.136, 8.141], [5.036, 0.262, 3.529], [6.154, 4.77, 0.848], [4.403, 10.221, 0.948], [0.125, 10.73, 3.743], [7.702, 1.72, 2.247], [2.617, 0.545, 2.668], [4.918, 8.191, 3.171], [3.743, 2.923, 5.963], [9.928, 10.249, 6.13], [1.432, 4.762, 0.926], [6.402, 5.558, 6.191], [0.938, 5.228, 5.84], [3.291, 8.043, 8.032], [8.332, 8.352, 7.471], [7.188, 10.176, 0.709], [1.385, 10.819, 10.575], [10.59, 2.385, 2.254], [10.89, 2.499, 7.396], [9.064, 5.308, 6.936], [4.675, 2.929, 2.793], [8.076, 2.816, 7.369], [3.521, 10.723, 8.756], [0.361, 4.992, 8.97], [1.868, 3.438, 3.813], [1.9, 1.126, 5.824], [5.858, 7.797, 8.911], [9.93, 8.572, 10.131], [7.677, 2.711, 10.069], [3.751, 4.485, 10.596], [8.494, 7.624, 4.947], [0.121, 7.442, 7.906], [5.156, 1.778, 0.172]], "Sn": [[9.425, 0.902, 3.315], [1.029, 10.235, 5.639], [3.619, 9.747, 2.918], [8.01, 9.374, 5.732], [3.538, 1.434, 7.396], [10.685, 6.682, 9.836]]}}, "structure_relaxed_by_dft": {"cubic_cell_side_angstrom": 10.976, "positions_angstrom": {"In": [[0.418, 1.095, 9.052], [6.663, 3.675, 2.684], [5.456, 7.023, 4.89], [0.53, 8.495, 3.291], [5.385, 6.613, 1.779], [6.263, 0.894, 5.091], [0.731, 3.042, 5.556], [1.806, 3.88, 9.896], [7.333, 6.522, 7.892], [8.974, 9.257, 0.82], [3.45, 0.739, 10.619], [5.984, 0.605, 1.675], [10.185, 6.594, 5.811], [2.2, 6.782, 1.194], [9.934, 9.355, 8.193], [5.025, 9.461, 7.606], [0.93, 0.829, 1.52], [7.067, 1.225, 8.659], [5.809, 9.041, 10.661], [8.428, 6.797, 3.03], [2.032, 9.184, 9.278], [4.244, 6.396, 9.39], [4.793, 4.398, 6.982], [3.258, 3.732, 1.548], [1.997, 6.573, 7.128], [3.374, 1.838, 4.108], [10.7, 4.624, 2.225], [8.023, 5.561, 0.281], [5.616, 3.525, 10.117], [2.365, 5.462, 4.189], [8.084, 4.131, 5.541], [9.303, 1.218, 6.69], [9.528, 3.841, 8.566], [9.047, 2.238, 0.596]], "O": [[6.14, 10.45, 9.112], [9.823, 0.193, 1.309], [9.617, 8.412, 2.54], [6.556, 5.802, 3.41], [6.04, 8.74, 5.897], [9.725, 2.224, 4.872], [2.081, 8.756, 1.95], [7.339, 7.396, 1.108], [1.602, 7.343, 10.246], [7.411, 0.175, 6.691], [3.587, 5.679, 2.448], [2.648, 9.484, 4.685], [2.3, 2.111, 8.802], [10.557, 2.691, 10.177], [3.683, 6.146, 5.621], [2.218, 2.223, 0.508], [9.479, 5.218, 4.075], [10.063, 6.168, 0.732], [0.936, 10.243, 7.77], [8.615, 4.135, 1.681], [0.57, 8.136, 5.368], [5.177, 2.424, 8.224], [0.904, 6.381, 2.999], [7.922, 10.716, 4.132], [9.368, 0.38, 8.742], [5.893, 5.121, 8.769], [6.727, 2.888, 4.666], [4.284, 7.466, 0.207], [8.723, 5.803, 9.373], [4.649, 0.216, 6.301], [3.101, 5.116, 8.135], [5.029, 0.252, 3.535], [6.134, 4.76, 0.852], [4.397, 10.206, 0.946], [0.12, 10.708, 3.74], [7.693, 1.723, 2.251], [2.607, 0.543, 2.662], [4.906, 8.173, 3.17], [3.733, 2.925, 5.944], [9.914, 10.231, 6.122], [1.427, 4.754, 0.913], [6.397, 5.548, 6.174], [0.939, 5.212, 5.829], [3.29, 8.027, 8.019], [8.327, 8.327, 7.453], [7.179, 10.173, 0.728], [1.379, 10.793, 10.562], [10.581, 2.386, 2.258], [10.869, 2.499, 7.387], [9.054, 5.292, 6.931], [4.675, 2.907, 2.783], [8.053, 2.803, 7.353], [3.516, 10.705, 8.74], [0.349, 4.982, 8.954], [1.866, 3.432, 3.786], [1.886, 1.13, 5.815], [5.857, 7.794, 8.908], [9.916, 8.56, 10.119], [7.688, 2.757, 10.046], [3.746, 4.491, 10.589], [8.476, 7.609, 4.927], [0.124, 7.438, 7.897], [5.176, 1.772, 0.152]], "Sn": [[9.414, 0.896, 3.31], [1.028, 10.215, 5.629], [3.615, 9.733, 2.915], [7.997, 9.356, 5.719], [3.529, 1.435, 7.379], [10.671, 6.671, 9.825]]}}, "run_times": ["melt and quench on the learned potential PET-MAD-S 1.6, 6 runs (103 atoms): 3,006 to 6,085 s each on 16 vCPUs (AMD EPYC, Intel Xeon).", "r²SCAN response to a field in our DFT code, 4 runs (103 atoms): 33 to 36 s each on one H100."]}